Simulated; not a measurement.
{"formula": "BaRh(PO4)2", "space_group": "C2/m", "property": "magnetic ground state among collinear orders", "method": {"name": "r²SCAN", "program": "dft", "known_error": "On oxides and halides that come out as metals without a U in our tests, it told rightly whether a magnet has a net moment or is an antiferromagnet in 25 of 44, and gave moments to 32 of 38 that have no magnetic order. Its competing phases and elements may have used one too. Put on one zero, their energies agreed within 0.13 meV per atom in nine of ten, but about one magnetic run in fifty ended in another state."}, "notes": ["The moments are spins alone, and a site's is that within a sphere whose radius is about 0.4 of its atom's shortest bond. That holds only a third to three quarters of a 4d or 5d ion's spin.", "A label such as O1 counts that element's sites, in the structure's order.", "Without a U, r²SCAN can turn an insulating oxide or halide with moments into a metal.", "r²SCAN can give a metal moments that are too large, or that the real one lacks, and can choose the wrong order."], "caution": "Some of these results are doubtful; see the notes after them.", "values": {"magnetic_order": "ferromagnetic", "kind_of_order_is_decided_in_this_method": false, "net_moment_μB_per_formula_unit": 1.0, "magnetisation_T": 0.072, "site_moments_μB": {"Rh": 0.43, "O1": 0.09, "O3": 0.05}, "spin_polarisation_at_fermi_level_percent": -99, "whole_band_gap_of_the_insulating_spin_eV": 2.23, "list_of_orders": [{"order": "spins opposed in none of the Rh–Rh pairs at 4.79 Å, none at 5.21 Å and all at 7.77 Å", "energy_meV_per_magnetic_atom": -0.1}, {"order": "parallel spins", "energy_meV_per_magnetic_atom": 0}, {"order": "spins opposed in half of the Rh–Rh pairs at 4.79 Å, none at 5.21 Å and all at 7.77 Å", "energy_meV_per_magnetic_atom": 16.9}, {"order": "spins opposed in all of the Rh–Rh pairs at 4.79 Å, none at 5.21 Å and all at 7.77 Å", "energy_meV_per_magnetic_atom": 20}]}, "structure": {"cell": {"a": 8.052, "b": 5.207, "c": 7.771, "beta": 95.46}, "sites": [["Ba", "2a", 0, 0, 0], ["Rh", "2c", 0, 0, 0.5], ["P", "4i", 0.3729, 0, 0.699], ["O", "4i", 0.2424, 0, 0.5419], ["O", "4i", 0.3135, 0, 0.8779], ["O", "8j", 0.0149, 0.258, 0.3136]], "relaxed_in": "r²SCAN", "starting_structure": "a calculated one from the Alexandria database"}, "ground_state": {"method": "r²SCAN", "program": "dft", "energy_above_hull_meV_per_atom": 18}, "notes_on_the_results": {"notes": ["By their coarse meshes of k-points, the list's energies can be several meV off.", "The polarisation is averaged over about 0.1 eV, and is negative since it favours the minority spin.", "The magnetic order is undecided, since the lowest states are too close to rank with confidence. The values are for one of them.", "This is the lowest state found from eight collinear starts. The list's distances and energies, per Rh, are from rougher runs with fewer k-points, on the structure relaxed from parallel spins. The differences below zero are too small for those runs to tell, and weren't followed up. The list leaves out further states, from +22 up.", "The ground state's Fermi level lies about 0.5 eV below a gap of about 1.5 eV, with 1 hole between them for every 12 atoms. It is a half-metal, with its gap in the majority spin.", "The ground state leaves out spin–orbit coupling, which is strong on Rh, and can change or remove the moments, and with them the order and any gap."]}}